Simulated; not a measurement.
{"formula": "PbCO3", "space_group": "Pnma", "property": "relaxed structure and ground state", "method": {"name": "rVV10", "program": "VASP 6.6.1", "in_general": "The crystal is relaxed with density functional theory in VASP, a plane-wave PAW code, using rVV10, a nonlocal van der Waals functional, with spin. DFT starts from a learned potential's guess (PET-MAD or PET-OMat) where that lies near the starting structure, and from the starting structure too where the guess goes far. A few collinear magnetic orders are tried wherever a moment survives, and the relaxation keeps the starting symmetry unless such an order lowers it. All this is at 0 K, for perfectly ordered crystals, without zero-point energy, spin–orbit coupling or a Hubbard U. VASP gives the energies, forces and stresses, and our own optimiser moves the atoms and the cell, with the stress corrected for the finite cutoff.", "caveats": ["Spin–orbit coupling, which is left out, may narrow this gap. In our tests on 186 insulators with lead, pooled over methods from PBE and r²SCAN to hybrids and G₀W₀, it took 0.3 eV off the gap in the median, and up to 1.4."]}, "values": {"volume_Å3_per_atom": 13.81, "density_g_per_cm3": 6.43, "formation_energy_eV_per_atom": -1.505, "band_gap_eV": 3.22, "least_direct_gap_eV": 3.22, "magnetic_order": "none"}, "structure": {"cell": {"a": 6.143, "b": 5.235, "c": 8.586}, "sites": [["Pb", "4c", 0.2447, 0.25, 0.0828], ["C", "4c", 0.0885, 0.25, 0.7383], ["O", "4c", 0.0989, 0.25, 0.5868], ["O", "8d", 0.0902, 0.0347, 0.8144]], "relaxed_in": "rVV10", "starting_structure": "a measured one from the Crystallography Open Database", "before_relaxation": {"space_group": "Pnma", "cell": {"a": 6.141, "b": 5.179, "c": 8.492}, "sites": [["Pb", "4c", 0.2456, 0.25, 0.083], ["C", "4c", 0.0872, 0.25, 0.7378], ["O", "4c", 0.0965, 0.25, 0.587], ["O", "8d", 0.0889, 0.0356, 0.814]]}}, "measured": ["Measured at an unlisted temperature: a = 6.141 Å, b = 5.179 Å and c = 8.492 Å (Chevrier et al., Zeitschrift für Kristallographie, 1992; COD 9008411). The relaxed volume is 2.2% larger. In the measured cell, the relaxed fractional coordinates put every atom within 0.02 Å of its measured place."], "notes_on_the_results": {"notes": ["Relaxed PbCO₃: space group Pnma, 20 atoms in the primitive cell, 13.81 Å³ per atom, 6.43 g/cm³", "Neighbours: Pb has 9 O at 2.62 to 2.79 Å. C has 3 O at 1.30 Å. O1 has 1 C at 1.30 Å and 3 Pb (1 at 2.62 and 2 at 2.79 Å). O2 has 1 C at 1.30 Å and 3 Pb (1 at 2.68, 1 at 2.69 and 1 at 2.74 Å). The shortest Pb–C distance is 3.11 Å.", "Formation energy: −1.505 eV per atom, from fcc Pb (space group Fm-3m), graphite (space group P6_3/mmc) and O₂ molecules.", "Magnetism: no moments survive from a start with parallel spins.", "Band gap (rVV10): 3.22 eV, direct, at Γ. Spin–orbit coupling, which is left out, may narrow this gap. In our tests on 186 insulators with lead, pooled over methods from PBE and r²SCAN to hybrids and G₀W₀, it took 0.3 eV off the gap in the median, and up to 1.4."]}, "run_times": {"this_calculation": ["VASP, rVV10 single point (20 atoms, 24 k-points, spin-polarised, light settings): 67 s on 32 vCPUs (AMD EPYC).", "The learned potential PET-OMat, finite-difference Hessian to precondition DFT's relaxation, 2 runs (20 atoms): 10 to 11 s each on 4 vCPUs (AMD EPYC).", "VASP, rVV10 relaxation, 2 runs (20 atoms): 3.6 min (72 k-points, 3 steps) and 3.8 min (24 k-points, 5 steps) on 32 vCPUs (AMD EPYC).", "VASP, rVV10 single point with band energies (20 atoms, 36 k-points, bands at 84 k-points): 2.3 min on 32 vCPUs (AMD EPYC).", "Together these used 5.8 vCPU-hours."]}}